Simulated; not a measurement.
{"formula": "Mg5InSn2", "space_group": "Immm", "property": "relaxed structure and formation energy", "method": {"name": "r²SCAN", "program": "dft", "known_error": "On alloys and other crystals with few anions or none in our tests, it missed measured formation enthalpies by 0.05 eV per atom and volumes by 1.5% on average. Its competing phases and elements may have used any of our builds. Put on one zero, their energies agreed within 0.13 meV per atom in nine of ten, but about one magnetic run in fifty ended in another state."}, "notes": ["A learned potential took the relaxation's first steps, and DFT finished it. No distortion of lower symmetry was looked for, except any that an order of spins or orbitals brings, so the crystal may be unstable against one.", "The values with spin–orbit coupling rest on a further run, with no atom moved. All the others leave it out.", "The hull is built from a list of measured and predicted phases of these elements, in the same method. Most of those were relaxed by a learned potential and then loosely by DFT, which in a few left the potential's cell as it was.", "The states at the Fermi level are averaged over about 0.1 eV.", "A label such as Mg1 counts that element's sites, in the structure's order.", "The formation energy is relative to hcp Mg, tetragonal In and grey Sn.", "Our list of phases has no other structure of this formula, so none was compared.", "r²SCAN puts grey tin, the reference for Sn, about 0.1 eV per atom too far below white tin, the metal (against the real difference in Mehl et al., arXiv:2010.07168). So a metal's formation energy can be about 0.1 eV too high for each Sn atom, as our fit to measured intermetallics also finds, with a wide scatter. That changes its energy above the hull only where elemental Sn is a competing phase."], "caution": "Some of these results are doubtful; see the notes after them.", "structure": {"cell": {"a": 3.389, "b": 8.759, "c": 12.813}, "sites": [["Mg", "2a", 0, 0, 0], ["Mg", "8l", 0, 0.2593, 0.376], ["In", "2d", 0.5, 0, 0.5], ["Sn", "4i", 0, 0, 0.2358]], "relaxed_in": "r²SCAN", "before_relaxation": {"source": "a calculated one from the Alexandria database", "space_group": "Immm", "cell": {"a": 3.448, "b": 9.004, "c": 12.508}, "sites": [["Mg", "2a", 0, 0, 0], ["Mg", "8l", 0, 0.2653, 0.3749], ["In", "2d", 0.5, 0, 0.5], ["Sn", "4i", 0, 0, 0.242]]}}, "values": {"formation_energy_eV_per_atom": -0.07, "energy_above_hull_meV_per_atom": 159, "cohesive_energy_eV_per_atom": 2.25, "band_gap_eV": 0.0, "states_at_fermi_level_per_eV_per_atom": 0.33, "unenhanced_sommerfeld_coefficient_mJ_per_K2_per_mol_of_atoms": 0.79, "density_g_per_cm3": 4.14, "volume_Å3_per_atom": 23.77, "magnetic_order": "none", "formation_energy_with_spin_orbit_eV_per_atom": -0.07, "band_gap_with_spin_orbit_eV": 0.0, "states_at_fermi_level_with_spin_orbit_per_eV_per_atom": 0.34, "dimensions_of_bonding": 3, "is_polar": false, "nearest_neighbours_Å": {"Mg–Sn": 2.9, "Mg–In": 3.25}, "neighbours": {"Mg1": "2 Sn at 3.02 Å and 10 Mg (8 at 3.14 and 2 at 3.39 Å)", "Mg2": "3 Sn (1 at 2.90 and 2 at 3.06 Å), 5 Mg (2 at 3.14, 1 at 3.18 and 2 at 3.39 Å) and 2 In at 3.25 Å", "In": "8 Mg at 3.25 Å and 2 In at 3.39 Å", "Sn": "7 Mg (2 at 2.90, 1 at 3.02 and 4 at 3.06 Å) and 2 Sn at 3.39 Å"}, "shortest_distances_of_other_pairs_Å": {"In–Sn": 3.79}, "lowest_mixture_of_other_formulas": [{"formula": "Mg2Sn", "space_group": "Fm-3m", "share_of_atoms": 0.75, "formation_energy_eV_per_atom": -0.26, "structure_is_from": "the Materials Project"}, {"formula": "MgIn", "space_group": "P4/mmm", "share_of_atoms": 0.25, "formation_energy_eV_per_atom": -0.136, "structure_is_from": "the Materials Project"}], "energy_above_that_mixture_meV_per_atom": 159}, "notes_on_the_results": {"notes": ["In a separate calculation of its elastic constants at 0 K, a strain lowered the structure's energy, so it came out mechanically unstable. These values are for it undistorted.", "No moments survive from a start with parallel spins."]}, "run_times": {"relaxation_and_ground_state": ["The learned potential PET-MAD, first guess at the structure, which DFT may not use (8 atoms): 14 s on 4 vCPUs (Intel Xeon).", "r²SCAN single point, 4 runs (8 atoms): from 7 s (160 k-points, light settings) to 16 s (540 k-points) on 4 vCPUs, summing to 45 s.", "r²SCAN relaxation, 2 runs (8 atoms): 7 s (540 k-points, 4 steps) and 9 s (216 k-points, 8 steps) on 16 vCPUs (AMD EPYC).", "r²SCAN single point with band energies (8 atoms, 225 k-points, bands at 192 k-points): 14 s on 16 vCPUs (Intel Xeon).", "r²SCAN single point with density of states (8 atoms, 135 k-points, 1,080-point k-mesh for the density of states): 6 s on 16 vCPUs (AMD EPYC).", "r²SCAN+SOC single point with density of states (8 atoms, 135 k-points, 1,080-point k-mesh for the density of states): 22 s on 16 vCPUs (AMD EPYC).", "Together these used 19 vCPU-minutes."]}}